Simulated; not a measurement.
{"formula": "ErI3", "space_group": "C2/m", "property": "band gap", "method": {"name": "HSE06, without phonons or spin–orbit coupling, but for the values that name the coupling", "program": "our DFT code", "known_error": "In our tests on six semiconductors with 4f electrons in the core, HSE06's gap was narrower than the measured one, mostly an edge of absorption, by 0.35 eV on average and by up to 0.6."}, "notes": ["Real 4f levels can lie within the gap, and absorb light below it.", "Coordinates of k are in the reciprocal axes of the conventional cell.", "The remaining notes are on the crystal's structure and ground state.", "Er is calculated as trivalent, with its 4f electrons held in the core, so their moment and levels are left out. Its PAW file is pslibrary's, regenerated with an added f projector that was set by agreement with VASP.", "The ground state's values with spin–orbit coupling are our DFT code's without it, plus the changes that VASP finds in r²SCAN, since our DFT code can't add it with our PAW files that hold 4f electrons in the core."], "caution": "The crystal's structure or ground state is in some doubt; see the notes after the results.", "values": {"band_gap_eV": 3.6, "gap_type": "direct", "valence_top_at": "zone-boundary point k = (0, 1, 0)", "conduction_bottom_at": "zone-boundary point k = (0, 1, 0)", "least_direct_gap_eV": 3.6, "band_gap_with_spin_orbit_eV": 3.28, "least_direct_gap_with_spin_orbit_eV": 3.46}, "structure": {"cell": {"a": 7.425, "b": 12.85, "c": 7.397, "beta": 109.46}, "sites": [["Er", "4g", 0, 0.1665, 0], ["I", "4i", 0.2384, 0, 0.2515], ["I", "8j", 0.2468, 0.1711, 0.7522]], "relaxed_in": "r²SCAN+rVV10", "starting_structure": "a calculated one from the Alexandria database"}, "ground_state": {"method": "r²SCAN+rVV10", "program": "our DFT code", "energy_above_hull_meV_per_atom": 0, "band_gap_eV": 3.04, "band_gap_with_spin_orbit_eV": 2.72, "magnetic_order_without_4f_moments": "none"}, "notes_on_the_results": {"notes": ["The gap with spin–orbit coupling is HSE06's, less the 0.32 eV that the coupling takes from the gap in VASP's r²SCAN on this structure. That is only an estimate, and may be too wide, since VASP's band edges weren't searched for. The least direct gap with it is estimated in the same way. The coupling can't be added in our DFT code, since our PAW files with 4f electrons in the core are only scalar-relativistic.", "The remaining notes are on the crystal's structure and ground state.", "The ground state's band edges weren't searched for again with spin–orbit coupling, so its gap with that may be too wide."]}, "run_times": {"this_property": ["Our DFT code, HSE06 single point with band energies (8 atoms, 3×3×3 k-mesh, bands at 5 k-points): 2.6 min on 16 vCPUs (Intel Xeon)."]}}